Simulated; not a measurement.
{"formula": "BeGeP2", "space_group": "I-42d", "property": "point defect", "of": {"defect": "Ge on Be's site"}, "method": {"name": "HSE06 supercell at one k-point, with the atoms held where r²SCAN left them after a search in PBEsol, and corrected for its size", "program": "VASP 6.6.1, with our DFT code for the band gap and the permittivities, and pydefect 0.10.1 for the correction", "known_error": "This sort of defect wasn't checked systematically, but donors' levels deeper than 0.1 eV were 0.3 eV from measured ones on average, and anion vacancies' 0.5 eV."}, "notes": ["Charges from +2 to 0 were calculated, in a supercell of 48 atoms whose images lie 9.7 Å apart. There, at one mean-value k-point, away from Γ, VASP relaxed seven defect structures with PBEsol, and then, with r²SCAN, the best at each charge that the defect held. A relaxation stops, often at its first step in the second functional, once it is predicted to gain under 4 meV more in the first or 8 meV in the second, and that gain is counted. One that runs out of steps may have up to 50 meV left. The size correction (after Kumagai and Oba) uses a static permittivity of 10.6 to 10.9 by axis.", "Only the nearest neighbours are listed, so longer bonds may be left out.", "A shallow level's depth isn't the hybrid's own, since the model takes its mass and permittivity from the study in r²SCAN.", "The remaining notes are on the crystal's structure and ground state.", "The gap in r²SCAN is typically 20 to 30% too narrow, by our tests."], "caution": "Some of these results are doubtful; see the notes after them.", "structure": {"cell": {"a": 5.185, "c": 10.399}, "sites": [["Be", "4a", 0, 0, 0], ["Ge", "4b", 0, 0, 0.5], ["P", "8d", 0.2245, 0.25, 0.125]], "relaxed_in": "r²SCAN", "starting_structure": "a calculated one from the Materials Project"}, "values": {"host_band_gap_eV": 1.62, "stable_charges": [2, 1, 0], "further_charges_may_be_stable": true, "transition_levels": [{"charges": "+2/+1", "above_valence_band_eV": 1.43, "below_conduction_band_eV": 0.19, "kind": "shallow donor"}, {"charges": "+1/0", "above_valence_band_eV": 1.57, "below_conduction_band_eV": 0.05, "kind": "shallow donor"}]}, "ground_state": {"method": "r²SCAN", "program": "our DFT code", "energy_above_hull_meV_per_atom": 0, "magnetic_order": "none"}, "notes_on_the_results": {"notes": ["VASP then ran HSE06 on two of the defect's structures and on the perfect cell, with the atoms held. Those are the states that were stable in r²SCAN or might become so, and the hybrid hasn't tested any other charge. The valence-band top is the perfect cell's highest level, moved by r²SCAN's step from its k-point to the true top, and the gap of 1.6 eV is HSE06's by our DFT code.", "As the Fermi level rises through the gap, the defect's charge goes from +2 to +1, then 0. (+2/+1) is shallow: no deeper state of its electron was found, and a hydrogen-like model with a calculated band mass of 0.4 free-electron masses binds it by roughly 0.19 eV. (+1/0) is shallow: no deeper state of its electron was found, and a hydrogen-like model with a calculated band mass of 0.4 free-electron masses binds it by roughly 0.047 eV. No negative state was found to be stable in the gap.", "Counting from the valence-band top, the study from r²SCAN's energies, in the same gap, has (+2/+1) shallow, about 0.19 eV from the conduction-band bottom by a hydrogen-like model; (+1/0) shallow, about 0.047 eV from the conduction-band bottom by a hydrogen-like model.", "At a charge of +2, it has 4 P at 2.31 Å, where Be had 4 P at 2.17 Å.", "In HSE06 some of the charge is in a band at a charge of +1, so that state is left out.", "No run was made at a negative charge, since the search stops where PBEsol shows no level of the defect's own for more electrons, so such a state isn't ruled out.", "These further numbers aren't settled. A state at a charge of +1 isn't counted, since some of the charge is in a band. If it is counted, then by HSE06's own states, at +2 and +1, (+2/+1) lies 0.55 eV below the conduction-band bottom. The energy of so spread an electron depends on the cell. At its one k-point, the perfect crystal's lowest empty level lies 0.27 eV above the conduction-band bottom, and the electron gains up to 0.16 eV by exchange with itself."]}, "run_times": {"this_property": ["Our DFT code, r²SCAN single point (8 atoms, 75 k-points): 6 s on 4 vCPUs (AMD EPYC).", "Our DFT code, HSE06 single point with band energies (8 atoms, 147 k-points, bands at 1 k-point): 7.2 min on 16 vCPUs (AMD EPYC).", "Our DFT code, r²SCAN single point with band energies (8 atoms, 147 k-points, bands at 4 k-points): 7 s on 4 vCPUs (AMD EPYC).", "Our DFT code, r²SCAN DFPT Γ-point phonons, permittivity and Born charges with their ground state (8 atoms, 147 k-points, further k-points of its own for the field's response): 70 s on 4 vCPUs (Intel Xeon Platinum 8488C).", "pydefect, finite-size charge corrections, 6 runs: 2 to 3 s each on 4 vCPUs (AMD EPYC), summing to 13 s.", "Its runs, timed or not, include those on the perfect crystal, and the semilocal search for the defect's structures."]}}